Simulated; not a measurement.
{"material": "amorphous Sc₀.₉Al₀.₁O₁.₅ on 4H-SiC", "family": "amorphous insulators on GaN and silicon carbide", "design": {"channel": "4H-SiC", "host": "Sc", "guest": "Al", "share": 0.1, "nitrogen": 0}, "what": "one cell of amorphous Sc₀.₉Al₀.₁O₁.₅", "formula": "Al4Sc38O63", "method": "Quenched from the melt with the learned potential PET-MAD, which also gave the vibrations, and relaxed with its cell in r²SCAN (our DFT code). The gap with vibrations is from one snapshot, so its difference from the gap at rest is noisy. A gap is at Γ. It passes over one filled level for every 20 anions, and up to as many empty ones that are spread over fewer than ten atoms. Our DFT code is version 0.2.0, and VASP is version 6.6.1, in our patched build r10. PET-MAD gives forces in two ways, as the gradient of its energy and by a quicker direct prediction, which needn't agree with it. This cell was quenched with the gradient, and the glasses in the method's own check against measurements with the direct forces. The optical permittivity is from r²SCAN in VASP.", "check_against_measurements": {"summary": "Barriers for holes were compared with 18 photoemission values from three groups, mostly of simple oxides on GaN. A change of insulator within one group's values was 0.63 eV off, against 1.03 eV for predicting no change, but among the metal oxides alone it was hardly better than predicting no change. Barriers for electrons failed the same check (1.6 eV off, no better than no change), and oxynitrides, the interface's own dipole and the other properties are unchecked.", "properties": {"barrier for holes": {"bar": "missed, with an error in a change of 0.63 eV, where 0.5 was allowed and predicting no change gives 1.03", "least_change_taken_as_resolved": "0.65 eV"}}, "failed": {"barrier for electrons": "an error in a change of 1.63 eV, against a bar of 0.50 and 1.60 for predicting no change"}}, "known_limit": "Against 12 measured cases on GaN and SiC, ten of this method's conduction edges were within about 0.8 eV, as often high as low. MgO's was about 3 eV too low, and that of an oxide of Al and Ti 1.5 eV too high. So a change in the barrier for electrons between insulators was no better than predicting none.", "caveats": ["By our own rule, a cell is partly crystallised if its cations' strongest Bragg peak is over half a perfect crystal's. Glassy ones have 0.15 to 0.4 of it, and some lie between.", "The hybrid's gaps of these glasses can miss those of real films by about 2 eV either way. Silica's is 9.9 eV against a measured 8.9 (Afanas'ev and Stesmans, 2000), and MgO's barriers on GaN are 2.3 eV for holes and 0.1 for electrons, against a measured 1.2 and 2.8 (Supardan and colleagues, 2019)."], "quench_ps": 13.8, "partly_crystallised": false, "density_g_cm3": 3.678, "optical_permittivity_zz": 4.176, "gap_ev": {"r2scan": 4.173, "hse06": 5.374, "dielectric_dependent_pbe0": 6.033, "dielectric_dependent_pbe0_with_vibrations": 5.618}, "cations": {"Al": {"anions_around": 4.25, "median_bond_angstrom": 1.783}, "Sc": {"anions_around": 5.895, "median_bond_angstrom": 2.108}}, "largest_force_left_ev_angstrom": 0.051, "structure_from_learned_potential": {"lattice_angstrom": [[10.868, 0.0, 0.0], [0.0, 10.868, 0.0], [0.0, 0.0, 10.868]], "sites_fractional": [["O", 0.9926, 0.6102, 0.2966], ["O", 0.9174, 0.0401, 0.1383], ["O", 0.9158, 0.3975, 0.4335], ["O", 0.5586, 0.6283, 0.8146], ["O", 0.3844, 0.4583, 0.5421], ["O", 0.5571, 0.3521, 0.7863], ["Sc", 0.3137, 0.1185, 0.3877], ["Sc", 0.6839, 0.7411, 0.7128], ["Sc", 0.5946, 0.7615, 0.3973], ["O", 0.3562, 0.9943, 0.5289], ["Sc", 0.2142, 0.8864, 0.9602], ["O", 0.7744, 0.5827, 0.6547], ["O", 0.1776, 0.5052, 0.4483], ["Sc", 0.74, 0.7192, 0.0216], ["Sc", 0.086, 0.1055, 0.1869], ["O", 0.4973, 0.5863, 0.3352], ["Sc", 0.4863, 0.0357, 0.8484], ["Sc", 0.8214, 0.5348, 0.3003], ["O", 0.6879, 0.1656, 0.2074], ["O", 0.361, 0.1612, 0.7689], ["Sc", 0.213, 0.5458, 0.9141], ["Sc", 0.2347, 0.0497, 0.6636], ["Sc", 0.4447, 0.3866, 0.9222], ["O", 0.8651, 0.3882, 0.1802], ["O", 0.9202, 0.8971, 0.3922], ["O", 0.176, 0.0475, 0.0327], ["Sc", 0.2119, 0.4897, 0.6404], ["O", 0.6003, 0.3886, 0.5755], ["O", 0.1874, 0.8055, 0.1304], ["O", 0.4484, 0.3656, 0.2309], ["Al", 0.8785, 0.7799, 0.4997], ["O", 0.1141, 0.2663, 0.0958], ["O", 0.656, 0.9, 0.2835], ["O", 0.9219, 0.1002, 0.6131], ["Sc", 0.1524, 0.7681, 0.709], ["O", 0.2886, 0.6859, 0.6109], ["Sc", 0.7386, 0.0338, 0.6011], ["O", 0.5916, 0.1385, 0.9631], ["O", 0.5975, 0.9251, 0.512], ["Al", 0.7513, 0.424, 0.0602], ["O", 0.4562, 0.0736, 0.233], ["O", 0.3543, 0.2591, 0.0223], ["O", 0.768, 0.6919, 0.411], ["Sc", 0.9972, 0.2505, 0.7242], ["Sc", 0.7113, 0.2452, 0.825], ["Sc", 0.779, 0.4237, 0.5602], ["Al", 0.0855, 0.6349, 0.4229], ["O", 0.5507, 0.8718, 0.771], ["O", 0.7081, 0.568, 0.1487], ["O", 0.8902, 0.7556, 0.1232], ["Sc", 0.028, 0.032, 0.4711], ["O", 0.8526, 0.5125, 0.9591], ["Sc", 0.5212, 0.8988, 0.144], ["Sc", 0.5169, 0.5442, 0.1517], ["O", 0.206, 0.7266, 0.3665], ["O", 0.7351, 0.1418, 0.4522], ["O", 0.5407, 0.7194, 0.0632], ["O", 0.2747, 0.712, 0.8981], ["O", 0.3078, 0.9028, 0.7582], ["O", 0.7064, 0.9082, 0.0562], ["O", 0.5263, 0.6922, 0.5629], ["O", 0.2273, 0.2674, 0.3075], ["Sc", 0.5935, 0.0623, 0.3683], ["Sc", 0.4331, 0.856, 0.6163], ["O", 0.5912, 0.3943, 0.0411], ["O", 0.805, 0.729, 0.8499], ["O", 0.0845, 0.3413, 0.8713], ["O", 0.4185, 0.8253, 0.2897], ["Sc", 0.5256, 0.2164, 0.1306], ["O", 0.3331, 0.4656, 0.7882], ["Sc", 0.197, 0.1947, 0.9296], ["Sc", 0.4872, 0.2406, 0.6406], ["O", 0.4156, 0.9249, 0.9859], ["Sc", 0.0537, 0.6798, 0.1421], ["O", 0.8194, 0.8609, 0.6321], ["O", 0.8352, 0.3438, 0.7205], ["O", 0.9892, 0.1742, 0.3448], ["Sc", 0.9861, 0.377, 0.0244], ["Sc", 0.7741, 0.0846, 0.0257], ["O", 0.1873, 0.9931, 0.3095], ["O", 0.6094, 0.1236, 0.7047], ["Sc", 0.962, 0.9713, 0.7622], ["O", 0.0074, 0.694, 0.549], ["Sc", 0.8179, 0.2551, 0.3203], ["O", 0.0934, 0.9243, 0.6178], ["O", 0.3596, 0.5076, 0.0442], ["O", 0.1006, 0.1065, 0.7922], ["O", 0.0974, 0.3535, 0.6184], ["O", 0.0915, 0.587, 0.7679], ["Sc", 0.5174, 0.3932, 0.404], ["Sc", 0.8975, 0.5762, 0.7944], ["Sc", 0.2703, 0.3653, 0.1576], ["Sc", 0.4537, 0.7533, 0.8998], ["O", 0.8092, 0.2787, 0.9825], ["Al", 0.2565, 0.8478, 0.2736], ["Sc", 0.8346, 0.8992, 0.2225], ["O", 0.0631, 0.848, 0.857], ["O", 0.698, 0.4063, 0.3656], ["O", 0.1077, 0.5198, 0.0672], ["Sc", 0.347, 0.6213, 0.4459], ["Sc", 0.5063, 0.5177, 0.6774], ["O", 0.4738, 0.208, 0.4535], ["Sc", 0.0929, 0.3178, 0.4347], ["O", 0.8248, 0.0773, 0.8407], ["O", 0.1723, 0.1519, 0.5145]]}, "structure_after_r2scan": {"lattice_angstrom": [[10.768, -0.185, 0.091], [-0.185, 10.76, 0.007], [0.091, 0.007, 11.009]], "sites_fractional": [["O", 0.9939, 0.6088, 0.2953], ["O", 0.9213, 0.0514, 0.1434], ["O", 0.9164, 0.3968, 0.433], ["O", 0.5469, 0.6075, 0.824], ["O", 0.383, 0.4632, 0.5385], ["O", 0.5574, 0.343, 0.7827], ["Sc", 0.313, 0.1183, 0.3869], ["Sc", 0.6791, 0.7368, 0.7184], ["Sc", 0.5952, 0.7648, 0.3991], ["O", 0.3555, 0.9942, 0.5316], ["Sc", 0.2135, 0.887, 0.9608], ["O", 0.7549, 0.5757, 0.6543], ["O", 0.1767, 0.5055, 0.4475], ["Sc", 0.7502, 0.7226, 0.024], ["Sc", 0.097, 0.1111, 0.1898], ["O", 0.4998, 0.589, 0.3372], ["Sc", 0.4822, 0.026, 0.8488], ["Sc", 0.8187, 0.5369, 0.302], ["O", 0.6858, 0.1704, 0.2054], ["O", 0.3614, 0.1556, 0.7702], ["Sc", 0.2042, 0.5369, 0.9061], ["Sc", 0.2328, 0.0512, 0.6631], ["Sc", 0.4577, 0.4144, 0.9147], ["O", 0.8673, 0.3907, 0.1808], ["O", 0.9166, 0.8986, 0.3968], ["O", 0.1868, 0.0519, 0.0317], ["Sc", 0.2104, 0.4904, 0.6384], ["O", 0.5959, 0.3812, 0.5711], ["O", 0.192, 0.8051, 0.1308], ["O", 0.4481, 0.3702, 0.2274], ["Al", 0.8749, 0.7774, 0.5019], ["O", 0.1189, 0.2666, 0.0896], ["O", 0.6585, 0.9037, 0.2838], ["O", 0.9199, 0.1014, 0.6145], ["Sc", 0.1499, 0.7687, 0.7159], ["O", 0.2847, 0.6929, 0.6077], ["Sc", 0.736, 0.0314, 0.594], ["O", 0.5918, 0.1309, 0.9646], ["O", 0.5935, 0.9275, 0.5094], ["Al", 0.7569, 0.4278, 0.0625], ["O", 0.4543, 0.0746, 0.2298], ["O", 0.3598, 0.2768, 0.0126], ["O", 0.7649, 0.6909, 0.4114], ["Sc", 0.9935, 0.2506, 0.7303], ["Sc", 0.7081, 0.2418, 0.8309], ["Sc", 0.7773, 0.4168, 0.5587], ["Al", 0.0818, 0.6322, 0.4229], ["O", 0.5428, 0.8581, 0.7764], ["O", 0.7141, 0.5706, 0.1506], ["O", 0.8992, 0.7617, 0.1256], ["Sc", 0.0276, 0.0324, 0.4739], ["O", 0.8643, 0.5177, 0.964], ["Sc", 0.5267, 0.8989, 0.1426], ["Sc", 0.5215, 0.5476, 0.1552], ["O", 0.2051, 0.7268, 0.3669], ["O", 0.7335, 0.1467, 0.4516], ["O", 0.5509, 0.7205, 0.0665], ["O", 0.2636, 0.7101, 0.8914], ["O", 0.303, 0.9075, 0.7601], ["O", 0.7151, 0.91, 0.0611], ["O", 0.5265, 0.692, 0.5675], ["O", 0.2247, 0.2627, 0.2979], ["Sc", 0.5912, 0.0665, 0.364], ["Sc", 0.4272, 0.8524, 0.6201], ["O", 0.5968, 0.3986, 0.0379], ["O", 0.8009, 0.7215, 0.8485], ["O", 0.088, 0.3473, 0.8716], ["O", 0.4204, 0.8243, 0.2889], ["Sc", 0.5224, 0.2197, 0.123], ["O", 0.3293, 0.4649, 0.7826], ["Sc", 0.2042, 0.1987, 0.924], ["Sc", 0.4903, 0.2294, 0.6414], ["O", 0.4156, 0.9139, 0.988], ["Sc", 0.0567, 0.6753, 0.141], ["O", 0.8124, 0.8573, 0.6324], ["O", 0.8359, 0.3547, 0.727], ["O", 0.9902, 0.1733, 0.3482], ["Sc", 0.9884, 0.3733, 0.0274], ["Sc", 0.7786, 0.0892, 0.0303], ["O", 0.1872, 0.9906, 0.3102], ["O", 0.6121, 0.1147, 0.7075], ["Sc", 0.9584, 0.9699, 0.7641], ["O", 0.9987, 0.6869, 0.5467], ["Sc", 0.8212, 0.2552, 0.3178], ["O", 0.0876, 0.923, 0.6214], ["O", 0.3678, 0.5259, 0.0397], ["O", 0.0992, 0.1092, 0.7919], ["O", 0.0947, 0.3496, 0.6169], ["O", 0.0841, 0.5842, 0.7646], ["Sc", 0.5136, 0.393, 0.4023], ["Sc", 0.8879, 0.5622, 0.7898], ["Sc", 0.2714, 0.3731, 0.1496], ["Sc", 0.4486, 0.7356, 0.9129], ["O", 0.8099, 0.2828, 0.9841], ["Al", 0.2585, 0.8478, 0.2726], ["Sc", 0.8396, 0.9035, 0.2251], ["O", 0.0583, 0.8508, 0.8598], ["O", 0.697, 0.4044, 0.3663], ["O", 0.1179, 0.5139, 0.072], ["Sc", 0.3454, 0.6255, 0.4433], ["Sc", 0.5114, 0.5161, 0.667], ["O", 0.4731, 0.207, 0.4505], ["Sc", 0.0938, 0.3169, 0.434], ["O", 0.8306, 0.0845, 0.846], ["O", 0.1759, 0.1537, 0.5128]]}, "run_times": ["r²SCAN and HSE06 on the channel's crystal in our DFT code (8 atoms): 8 s on 16 vCPUs (Intel Xeon).", "melt and quench of the insulator on the channel with PET-MAD, 10 runs (280 atoms): 780 to 4,178 s each on 16 vCPUs (AMD EPYC).", "r²SCAN relaxation of the stack in our DFT code, 10 runs (376 atoms): 167 to 543 s each on 16 vCPUs (AMD EPYC, Intel Xeon).", "melt, quench and vibrations of the glass with PET-MAD, on its energy's gradient, 6 runs (105 atoms): 2,249 to 2,988 s each on 4 vCPUs (Intel Xeon).", "r²SCAN relaxation of the glass in our DFT code, 6 runs (105 atoms): 82 to 464 s each on 16 vCPUs (AMD EPYC, Intel Xeon).", "levels of the glass in our DFT code, once with HSE06 and twice with dielectric-dependent PBE0, 6 runs (105 atoms): 220 to 344 s each on 16 vCPUs (AMD EPYC)."]}